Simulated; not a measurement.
{"formula": "Y3Ru2Tl", "space_group": "P4/mmm", "property": "electric field gradients and quadrupole couplings", "method": {"name": "r²SCAN", "program": "dft", "known_error": "In our tests on 74 crystals, 83 quadrupole couplings of various elements lay typically 10% from the measured ones, and within 25% four times in five, though small ones can be far off."}, "notes": ["The gradients are for atoms at rest. Vzz is the tensor's principal value of largest size. A coupling is the size of eQVzz/h, for the isotope's tabulated quadrupole moment Q (Stone, IAEA, INDC(NDS)-0833, 2021). A site's number counts its element's sites in the structure's order.", "Spin–orbit coupling is left out, which can move the gradients at and beside Tl. In our tests it moved some heavy elements' by next to nothing, and Bi's in Bi₂Se₃ by over half.", "We haven't compared a gradient at Tl with measurement, so the known error doesn't cover it."], "caution": "Some of these results are doubtful; see the notes after them.", "structure": {"cell": {"a": 3.459, "c": 11.109}, "sites": [["Y", "1a", 0, 0, 0], ["Y", "2g", 0, 0, 0.2973], ["Ru", "2h", 0.5, 0.5, 0.1557], ["Tl", "1d", 0.5, 0.5, 0.5]], "relaxed_in": "r²SCAN", "starting_structure": "a calculated one from the Alexandria database"}, "values": {"sites": {"Y1": {"Vzz_1e21_V_per_m2": null}, "Y2": {"Vzz_1e21_V_per_m2": 2.48, "asymmetry": 0.0}, "Ru": {"Vzz_1e21_V_per_m2": 2.57, "asymmetry": 0.0, "Vzz_axis": "along c", "isotope": "101Ru", "quadrupole_coupling_size_MHz": 28.6, "highest_NQR_line_MHz": 8.59}, "Tl": {"Vzz_1e21_V_per_m2": -10.9, "asymmetry": 0.0}}}, "ground_state": {"method": "r²SCAN", "program": "dft", "energy_above_hull_meV_per_atom": 3, "magnetic_order": "none"}, "notes_on_the_results": {"notes": ["In 10²¹ V/m², Vzz comes out as +0.01 (asymmetry 0.00) at Y1. That isn't given as a value, since it changes much with the k-points.", "By Löwdin's projections, Ru's d orbitals hold 7.54 electrons, and dxy + dx²−y² − (dxz + dyz)/2 − dz² is −0.04, with z along the axis of Vzz. These counts move charge from anions to cations, so they compare only between sites with like neighbours, and to about 0.03 electron. A positive imbalance makes Vzz more positive, but uneven p orbitals, which aren't counted, often outweigh it.", "At Y2 and Tl, a coarser mesh of k-points may change the gradient by up to a quarter, or by 0.04 × 10²¹ V/m² where it is small."]}, "run_times": {"this_property": ["r²SCAN single point with electric field gradients (6 atoms, 2,890 k-points): 13 s on 16 vCPUs (Intel Xeon).", "r²SCAN single point with electric field gradients (6 atoms, 1,296 k-points): 22 s on 4 vCPUs (Intel Xeon).", "r²SCAN single point (6 atoms, 600 k-points): 21 s on 4 vCPUs (Intel Xeon).", "Together these used 6.3 vCPU-minutes."]}}